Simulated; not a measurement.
{"formula": "Rb3PaU2As6", "space_group": "C2/m", "property": "magnetic ground state among collinear orders", "method": {"name": "r²SCAN+rVV10", "program": "dft", "known_error": "On compounds of Ce, Yb and the actinides in our tests, it told rightly whether a magnet has a net moment or is an antiferromagnet in 29 of 41, and gave moments to 30 of 43 that have no magnetic order. Its competing phases and elements may have used any of our builds. Put on one zero, their energies agreed within 0.13 meV per atom in nine of ten, but about one magnetic run in fifty ended in another state."}, "notes": ["The moments are spins alone, and a site's is that within a sphere whose radius is about 0.4 of its atom's shortest bond.", "The values with spin–orbit coupling rest on a further run, with no atom moved and the spins started along c. All the others leave it out. A small change in an actinide's spin doesn't show that the coupling matters little.", "Few compounds of Pa have been made, so a missing competing phase is likelier than usual.", "A partly filled 5f shell has several states in r²SCAN, and a calculation can end in one that is up to 0.1 eV per atom above the lowest, with another gap and another ranking of the magnetic orders.", "The moments on uranium are the spins alone, without the orbital moment, which opposes the spin and is usually as large or larger. The real moments on uranium, and their order, may be quite different, or they may vanish.", "The fillings of the 5f orbitals in these states weren't compared, so some of the difference between them may not be a coupling of the spins.", "With spin–orbit coupling a gap in r²SCAN+rVV10 is usually too narrow, so it needn't be nearer the real one than the gap without."], "caution": "Some of these results are doubtful; see the notes after them.", "structure": {"cell": {"a": 7.385, "b": 12.792, "c": 8.232, "beta": 107.4}, "sites": [["Rb", "2a", 0, 0, 0], ["Rb", "4g", 0, 0.3335, 0], ["Pa", "2d", 0, 0.5, 0.5], ["U", "4h", 0, 0.1667, 0.5], ["As", "4i", 0.2251, 0, 0.68], ["As", "8j", 0.2274, 0.3326, 0.68]], "relaxed_in": "r²SCAN+rVV10", "starting_structure": "a calculated one from the Alexandria database"}, "values": {"magnetic_order": "antiferromagnetic", "kind_of_order_is_decided_in_this_method": true, "net_moment_μB_per_formula_unit": 0.0, "site_moments_μB": {"U": [1.66, -1.66]}, "with_spin_orbit": {"sizes_of_spin_moments_μB": {"U": 1.48}}, "without_it_on_the_same_k_points": {"sizes_of_spin_moments_μB": {"U": 1.66}}, "list_of_orders": [{"order": "the ground state's order (spins opposed in all of the U–U pairs at 4.26 Å and none at 8.23 Å)", "energy_meV_per_magnetic_atom": -38}, {"order": "spins opposed in all of the U–U pairs at 4.26 Å and all at 8.23 Å", "energy_meV_per_magnetic_atom": -38}, {"order": "spins opposed in 2/3 of the U–U pairs at 4.26 Å and none at 8.23 Å", "energy_meV_per_magnetic_atom": -20}, {"order": "spins opposed in 2/3 of the U–U pairs at 4.26 Å and all at 8.23 Å", "energy_meV_per_magnetic_atom": -19.6}, {"order": "parallel spins", "energy_meV_per_magnetic_atom": 0}]}, "ground_state": {"method": "r²SCAN+rVV10", "program": "dft", "energy_above_hull_meV_per_atom": 32}, "notes_on_the_results": {"notes": ["By their coarse meshes of k-points, the list's energies can be several meV off.", "Spins are opposed in all of the U–U pairs at 4.26 Å. The spins form alternating (010) layers, 2.1 to 4.3 Å apart.", "This is the lowest state found from 14 collinear starts. The list's distances and energies, per U, are from rougher runs with fewer k-points, on the structure relaxed from parallel spins. With the full k-points, and relaxed only where that promised a gain, this state lies 38 meV per U below parallel spins. Relaxing this order promised next to no gain, so its structure is the one to which the parallel start relaxed. The list leaves out further states, from −16.5 up.", "At its size, the gap in r²SCAN+rVV10 is typically 20 to 40% too narrow, by our tests, and can be under half the real one."]}}